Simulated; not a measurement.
{"formula": "K3YU2O9", "space_group": "P-3m1", "property": "spin–orbit splittings at the band edges", "method": {"name": "r²SCAN with spin–orbit coupling", "program": "dft", "known_error": "In our tests on 11 semiconductors with no atom heavier than tellurium, r²SCAN's split-off energies were typically 5% under the measured ones (in Carrier and Wei, arXiv:cond-mat/0403409), while its gaps are usually too narrow, and its spin splittings have had only one test against measurement (Sakano et al., arXiv:1205.3005)."}, "notes": ["The bands, and so the gap, were made self-consistent with spin–orbit coupling, with no atom moved.", "The crystal has an inversion, which with time reversal keeps every level twofold, so no band's spins are split.", "The remaining notes are on the crystal's structure and ground state.", "Where empty 5f levels set the gap, that in r²SCAN can be far narrower than a hybrid functional's, and we haven't tested it against measurement.", "With spin–orbit coupling a gap in r²SCAN is usually too narrow, so it needn't be nearer the real one than the gap without."], "structure": {"cell": {"a": 6.06, "c": 7.424}, "sites": [["K", "1a", 0, 0, 0], ["K", "2d", "1/3", "2/3", 0.3388], ["Y", "1b", 0, 0, 0.5], ["U", "2d", "1/3", "2/3", 0.8315], ["O", "3e", 0.5, 0, 0], ["O", "6i", 0.1743, 0.8257, 0.677]], "relaxed_in": "r²SCAN", "starting_structure": "a calculated one from the Alexandria database"}, "values": {"r²SCAN_gap_without_the_coupling_eV": 2.24, "r²SCAN_gap_with_the_coupling_eV": 1.86, "valence_top_at": "Γ", "conduction_bottom_at": "A", "valence_spin_splitting_meV": 0, "valence_spin_splitting_coefficient_α_eV_Å": 0, "conduction_spin_splitting_meV": 0, "conduction_spin_splitting_coefficient_α_eV_Å": 0}, "ground_state": {"method": "r²SCAN", "program": "dft", "energy_above_hull_meV_per_atom": 9, "magnetic_order": "none"}, "notes_on_the_results": {"notes": ["Without the coupling, the valence edge at K has three levels within 225 meV. With it, the second pair of levels there lies 326 meV lower than the first, and the third 326 meV lower. The closest fit to one threefold level has a split-off energy of 2.2 meV. That doesn't count as a value, since the fit misses one of the levels by 68 meV.", "Without the coupling, the conduction edge isn't a threefold level that lies clear of the other bands, so it gets no split-off energy."]}, "run_times": {"this_property": ["r²SCAN+SOC single point with band energies (15 atoms, 36 k-points, with a search for the band edges over many further k-points): 11 s on 16 vCPUs (Intel Xeon)."]}}